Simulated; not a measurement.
{"title": "Diffusion of Pt through CsCl-type RuSi, by Ru vacancies", "series": ["Guests in CsCl-type RuSi, on the Ru site", "Pt in silicides, on a metal's site"], "method": "Plane-wave PAW DFT in our DFT code, in a neutral periodic cell of the ideal crystal, of fixed size, at 0 K, with no zero-point energy or spin–orbit coupling. The learned potential PET-OMat-S 1.0 proposed starting structures, and gives none of the values. r²SCAN relaxed them with quicker settings: a 2×2×2 k-mesh, a smearing of 0.2 eV, coarser grids, larger cores for a host's late metals, and plane waves that fade out around 390 eV. r²SCAN's energies are single points at those structures, on a 6×6×6 mesh (interpolated from a coarser one) with that cutoff at 570 eV and a search for lower electronic and magnetic states, and are extrapolated from a smearing of 0.1 eV to none. PBEsol, RPBE and optB86b-vdW gave single points on the coarse mesh, with spin only where r²SCAN has moments and with those structures stretched to each one's own lattice, and take r²SCAN's correction for the mesh.", "search": "The potential found 5 forms and tried 32 paths between them. r²SCAN then made 6 relaxations, screened the saddles that could matter by single points, and made 2 climbing-image elastic bands, from bent starts. No saddle's vibrations were calculated. The search allows one vacancy, within 5.3 Å of the guest, and at most one host atom on a wrong site, so it leaves out clusters of vacancies. This is diffusion through the perfect lattice, while in a real film grain boundaries are often much faster.", "definitions": "The migration barrier is the highest saddle of the lowest path found on which the guest can travel without end, over the defect's lowest form. The pair has to travel as a whole, so the vacancy must also get round the guest, or leave it and come back. A binding energy is positive where the two attract. The activation energies are the highest saddle over the lone guest on its site, with and without the cost of making the vacancy, and hold at low temperature while few guests are paired. But where a vacancy costs less than the binding energy, most guests on these sites are paired in equilibrium, so the one with equilibrium vacancies counts from the pair, and equals the migration barrier. Clusters aren't allowed for. A guest that prefers another sort of site has to pay that difference too. A removed host atom goes to a reservoir at either of two limits. Each is where the host meets that pure element (hexagonal close-packed Ru; diamond-cubic Si) or, if that comes first, where the other element's vacancies cost nothing. Each method has its own limits, which are named as in r²SCAN. These are outer bounds, which ignore antisites, the host's other compounds and any that the guest would form. A relaxation volume is by how much the defect would swell a free crystal, and directions are on the conventional cell's three axes.", "known_errors": "Against measurements, the main method's activation energies with equilibrium vacancies, taken at a pure element's chemical potential or midway between the two and not at these records' narrower limits, were 51% off on average (2.25 eV, and at worst 101% too high, for Mo in MoSi₂) for 10 cases in TiC, ZrC, NbC, NiAl, MoSi₂, TiSi₂, CoSi₂ and TiN, and 9 were too high. That misses our mark for the values. The other functionals erred alike. The cell's size and the search's limits explain a part. The rest, which wasn't tested, is probably that real samples are off stoichiometry, and diffuse by clusters of defects or along boundaries. So diffusion in a real film may be many decades faster. The barrier wasn't checked apart from the other terms. In tests, a final mesh 1.6 times as dense moved 9 barriers by 0.01 eV on average (0.4% of their size, and 0.03 eV at most), and 21 vacancies' formation energies by 0.03 eV on average (1.4% of their size, and 0.13 eV at most). Cells of twice the size moved 14 barriers by 0.09 eV on average (3.0% of their size, and 0.39 eV at most), and 12 vacancies' formation energies by 0.07 eV on average (2.3% of their size, and 0.29 eV at most). VASP in our DFT code's place moved 7 barriers by 0.01 eV on average (0.3% of their size, and 0.02 eV at most), and 4 vacancies' formation energies by 0.01 eV on average (0.3% of their size, and 0.02 eV at most). The search can miss a lower path or form. Of 53 routes that a test searched again, twice as hard and with other potentials, 4 ended with a saddle or a resting form over 0.1 eV lower, and 2 with one that much higher, by up to 23% of the barrier. Binding energies are less sure in proportion. The denser mesh moved 7 of them by 0.03 eV on average (9% of their size, and 0.06 eV at most), and the larger cells moved 10 by 0.04 eV (10%, and 0.14 eV at most).", "doubts": ["Some of these results are doubtful; see the notes after them."], "host": {"name": "CsCl-type RuSi", "structure": "CsCl type", "space_group": "Pm-3m (221)", "r²SCAN lattice constants, Å": [2.914, 2.914, 2.914], "r²SCAN bulk modulus, GPa": 279, "supercell": "108 sites, at least 12.36 Å from their images", "formation energy, eV per atom": {"r²SCAN": -0.65, "PBEsol": -0.71, "RPBE": -0.6, "optB86b-vdW": -0.59}, "r²SCAN mean Bader charges, e": {"Ru": -0.78, "Si": 0.78}, "r²SCAN chemical potentials, in eV from the pure elements'": {"Si-rich": {"Ru": -1.3, "Si": 0.0}}}, "values": {"migration barrier, eV": {"r²SCAN": 4.08, "PBEsol": 4.01, "RPBE": 3.65, "optB86b-vdW": 3.79}, "vacancy's formation energy, eV": {"against pure Ru": {"r²SCAN": 1.98, "PBEsol": 2.03, "RPBE": 1.86, "optB86b-vdW": 1.89}, "Ru-rich (where Si vacancies cost nothing)": {"PBEsol": 1.52, "RPBE": 1.13, "optB86b-vdW": 1.31}, "Si-rich": {"r²SCAN": 0.68, "PBEsol": 0.6, "RPBE": 0.66, "optB86b-vdW": 0.71}}, "activation energy with equilibrium vacancies, eV": {"Ru-rich (where Si vacancies cost nothing)": {"r²SCAN": 4.58, "PBEsol": 5.15, "RPBE": 4.42, "optB86b-vdW": 4.74}, "Si-rich": {"r²SCAN": 4.32, "PBEsol": 4.23, "RPBE": 3.95, "optB86b-vdW": 4.14}}, "binding energy of the lowest pair, eV": {"r²SCAN": 0.44, "PBEsol": 0.38, "RPBE": 0.36, "optB86b-vdW": 0.36}, "activation energy at a fixed concentration of vacancies, eV": {"r²SCAN": 3.64, "PBEsol": 3.63, "RPBE": 3.29, "optB86b-vdW": 3.43}, "r²SCAN binding energy of a pair 5.05 Å apart, partly with the quicker settings, eV": 0.29, "the path's highest hop that moves the guest": {"in which": "the guest moves 2.86 Å", "its top over the lowest pair, eV": {"r²SCAN": 2.9, "PBEsol": 2.95, "RPBE": 2.59, "optB86b-vdW": 2.7}}, "directions": "That barrier is for travel in all three dimensions."}, "rates": {"about": "Each is log₁₀ of a rate in s⁻¹, as ν exp(−E/kT) with that functional's energy. ν is 4.7 THz, the frequency in a sine-shaped well of the limiting hop's r²SCAN height, length and mass. That leaves out the entropy and the number of equivalent hops, which can add two or more decades, and an error of 0.1 eV is 0.75 decades at 400 °C.", "one pair's passages over the highest saddle": {"100 °C": {"r²SCAN": -42.4, "PBEsol": -41.5, "RPBE": -36.6, "optB86b-vdW": -38.5}, "400 °C": {"r²SCAN": -17.9, "PBEsol": -17.4, "RPBE": -14.6, "optB86b-vdW": -15.7}, "800 °C": {"r²SCAN": -6.5, "PBEsol": -6.2, "RPBE": -4.5, "optB86b-vdW": -5.1}}}, "the lowest form, in r²SCAN": {"form": "The guest is on a site of Ru, 0.03 Å from its centre. Empty site: Ru (2.9 Å from the guest).", "guest's nearest atoms' distances, Å": {"Si": [2.55, 2.55, 2.55, 2.55, 2.6, 2.6, 2.6, 2.6], "Ru": [2.89, 2.89, 2.89, 2.89, 2.91]}, "guest's Bader charge, e": -1.34, "guest's Bader volume, Å³": 18.5, "guest's moment, μB": 0.0, "relaxation volume, Å³": -1.7, "atoms around the guest (x y z from it, Å)": "Si -1.44 -1.44 1.53; Si -1.44 1.44 1.53; Si 1.44 1.44 1.53; Si 1.44 -1.44 1.53; Si -1.50 -1.50 -1.51; Si 1.50 1.50 -1.51; Si -1.50 1.50 -1.52; Si 1.50 -1.50 -1.52; Ru -2.89 0.00 -0.02; Ru 2.89 0.00 -0.02; Ru 0.00 -2.89 -0.02; Ru 0.00 2.89 -0.02; Ru 0.00 0.00 -2.91"}, "the highest saddle, in r²SCAN": {"on a hop in which": "an atom of Ru moves 2.9 Å", "that atom's nearest atoms' distances, Å": {"Si": [2.19, 2.19, 2.38, 2.38]}, "guest's nearest atoms' distances, Å": {"Si": [2.53, 2.53, 2.57, 2.57, 2.57, 2.57, 2.58, 2.58], "Ru": [2.85, 2.87, 2.87, 2.88, 3.03]}, "guest's Bader charge, e": -1.32, "guest's Bader volume, Å³": 18.1, "guest's moment, μB": 0.0, "relaxation volume, Å³": 5.8, "atoms around the guest (x y z from it, Å)": "Si -1.44 -1.50 -1.46; Si -1.44 1.50 -1.46; Si 1.46 -1.41 1.57; Si 1.46 1.41 1.57; Si 1.62 -1.43 -1.40; Si 1.62 1.43 -1.40; Si -1.44 -1.47 1.56; Si -1.44 1.47 1.56; Ru 0.08 0.00 -2.85; Ru 0.10 2.86 0.06; Ru 0.10 -2.86 0.06; Ru -2.88 0.00 0.05; Ru -0.02 0.00 3.03"}, "path": {"about": "Energies here are r²SCAN's with the quicker settings, over form A, which is the lowest with the final ones. These hops can be repeated without end, and each round advances the guest by 1.68 Å along [1 1 1] on average.", "forms": {"A": {"energy, eV": 0.0, "form": "The guest is on a site of Ru, 0.03 Å from its centre. Empty site: Ru (2.9 Å from the guest)."}, "B": {"energy, eV": 0.24, "form": "The guest is on a site of Ru, 0.01 Å from its centre. Empty site: Ru (4.1 Å from the guest)."}}, "hops": [{"from": "A", "to": "B", "in which": "an atom of Ru moves 2.9 Å", "top, eV": 3.86}, {"from": "B", "to": "A", "in which": "an atom of Ru moves 2.9 Å", "top, eV": 3.86}, {"from": "A", "to": "A", "in which": "the guest moves 2.86 Å", "top, eV": 2.74}]}, "notes_on_the_results": {"doubts": ["In r²SCAN the guest and a vacancy on the Ru sites still attract by 0.29 eV when 5.05 Å apart. If that comes from the cell's size, that site's solution, binding and activation energies are off by up to as much.", "A host atom's hop limits the path, and atoms can take wrong sites well under its top. Cycles with two host atoms on wrong sites weren't tried, so the barrier is an upper bound."]}, "run_times": ["r²SCAN relaxation of the perfect supercell, in our DFT code (108 atoms): 90 s on 16 vCPUs (Intel Xeon).", "r²SCAN single points at the full cutoff, on the fine mesh with a search for lower electronic states, and on the coarse mesh, in our DFT code, 6 runs (107 to 108 atoms): 49 to 57 s each on one H100.", "single points in PBEsol, RPBE, optB86b-vdW, in our DFT code, 4 runs (107 to 108 atoms): 10 to 22 s each on one H100.", "relaxations of a reference crystal or molecule in each functional, in our DFT code, 8 runs (1 to 8 atoms): 6 to 31 s each on 8 vCPUs (AMD EPYC, AMD EPYC 9755).", "a search for forms and paths with the learned potential PET-OMat-S 1.0, which only proposes structures (107 atoms): 449 s on 8 vCPUs (Intel Xeon).", "a stretch of the search for the lowest path, which is many r²SCAN relaxations and elastic bands, in our DFT code (107 atoms): 43 s on one H100.", "a search for single sites' forms with the learned potential PET-OMat-S 1.0, which only proposes structures, 2 runs (107 to 108 atoms): 49 to 286 s each on 4 vCPUs (AMD EPYC, Intel Xeon).", "r²SCAN relaxations of one site, in our DFT code, 2 runs (107 to 108 atoms): 37 to 60 s each on 8 vCPUs (AMD EPYC, AMD EPYC 9755)."]}